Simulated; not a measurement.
{"formula": "BaRuTaO6", "space_group": "P312", "property": "effective masses", "method": {"name": "r²SCAN without spin–orbit coupling or phonons, as the bare bands' conductivity masses, averaged over each edge's carriers at 300 K", "program": "The DFT code and BoltzTraP2 26.3.1"}, "notes": ["A carrier's mass is the harmonic mean over directions.", "The distance to the next band is the least at one k-point, among the states within 0.1 eV of the edge.", "The masses are averaged over magnetic domains.", "Spin–orbit coupling on its heavy atoms can change the masses markedly.", "The moments are held in their order, which a real crystal may have lost at 300 K. Another order, even of nearly the same energy, can halve or double a heavy mass.", "The remaining notes are on the crystal's structure and ground state.", "The magnetic orders were compared without spin–orbit coupling, which is strong on Ru, and can change which is lowest.", "r²SCAN can choose the wrong magnetic order, or give one to a crystal that really has none."], "caution": "Some of these results are doubtful; see the notes after them.", "values": {"electron_mass_mₑ": 6.5, "electron_masses_by_direction_mₑ": {"in the ab plane": 7.1, "along c": 5.6}, "electron_density_of_states_mass_mₑ": 6.0, "effective_density_of_conduction_states_at_300_K_per_cm3": 3.7e+20, "distance_to_the_next_conduction_band_of_its_spin_eV": 0.05, "hole_mass_mₑ": 8.6, "hole_masses_by_direction_mₑ": {"in the ab plane": 6.8, "along c": 18}, "hole_density_of_states_mass_mₑ": 12, "effective_density_of_valence_states_at_300_K_per_cm3": 1e+21, "distance_to_the_next_valence_band_of_its_spin_eV": 0.07}, "structure": {"cell": {"a": 5.272, "c": 5.744}, "sites": [["Ba", "1a", 0, 0, 0], ["Ru", "1d", "1/3", "2/3", 0.5], ["Ta", "1f", "2/3", "1/3", 0.5], ["O", "6l", 0.0045, 0.3883, 0.3082]], "relaxed_in": "r²SCAN", "starting_structure": "a calculated one from the Alexandria database"}, "ground_state": {"method": "r²SCAN", "program": "dft", "energy_above_hull_meV_per_atom": 47, "magnetic_order": "antiferromagnetic"}, "notes_on_the_results": {"notes": ["The gap of these bands, 1.50 eV, is well under HSE06's, 2.81, so their edges may be other states than the real ones, or have other shapes.", "The magnetic cell is twice as large as the crystal's primitive cell. That folds the bands, so the next band can be the same one, brought from another wavevector.", "The remaining notes are on the crystal's structure and ground state.", "A non-collinear magnetic order, of which none was calculated, is likely to be lower.", "Without a U, the gap in r²SCAN of a compound with moments on an open d shell can be several times too narrow."], "on_the_method": {"known_error": "We have no test on magnets or on bands as narrow as its electrons' and holes', whose masses depend strongly on the functional, and whose real carriers often hop as small polarons."}}, "run_times": {"this_property": ["r²SCAN single point with band energies, 5 runs (18 atoms, 162 k-points, spin-polarised): from 19 s (bands at 1 k-point) to 1.9 min (bands at 320 k-points) on 16 vCPUs (AMD EPYC), summing to 5.9 min.", "BoltzTraP2, band interpolation and Boltzmann transport (18 atoms, 12 bands, 310 irreducible k-points): 6 s on 4 vCPUs (AMD EPYC).", "Together these used 95 vCPU-minutes."]}}